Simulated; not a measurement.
{"property": "core-level binding energies and their shifts (XPS)", "surface": "fluorinated monoclinic HfO₂(-111), with 18.3 F per nm²", "species": "H2S (hydrogen sulfide), adsorbed whole. Its S is bonded to 1 Hf of the surface. Within the slab 1 Hf–F bond opened.", "structure_from": "r²SCAN+rVV10 in our DFT code relaxed it, after a search with a learned potential. It's the lowest structure found in which the adsorbate stays whole, and its reactions, which may lead lower, weren't searched for. In that functional it lies at -0.66 eV from the clean slab and the free adsorbate.", "series": ["Core levels after adsorption of the hydrides of Si, P, S and Cl on fluorinated monoclinic HfO₂(-111), with 18.3 F per nm², changing the element", "Core levels after adsorption of the hydrides of group 16 on fluorinated monoclinic HfO₂(-111), with 18.3 F per nm², changing the element", "Core levels after adsorption of H2S and the thiols, RSH, on fluorinated monoclinic HfO₂(-111), with 18.3 F per nm², changing the group R", "Core levels after adsorption of H2S on fluorinated crystalline oxides, changing the oxide", "Core levels after adsorption of H2S on monoclinic HfO₂(-111), changing how the surface is ended"], "slab": "The slab was cut from the bulk crystal, with 3 trilayers, of which the lowest is held. Some of the top layer's O were each exchanged for two F, at places that were sought with the learned potential PET-MAD and ranked in r²SCAN+rVV10. That layer is an oxyfluoride, with about a quarter of the F below the surface. Its back has the same ending, which is held too. Here its cell has 48 F, 36 Hf, 48 O, S and 2 H in all, on 1.31 nm², which makes 0.76 of the added species per nm². The clean face is metastable, as a rearranged form of a slab of 132 atoms lies about 2.0 eV lower in r²SCAN+rVV10.", "definition": "A binding energy is the energy that takes one electron out of that atom's core shell, with the other electrons relaxed and the nuclei held, as in the main line of an X-ray photoelectron spectrum (XPS). It counts from the clean face's vacuum level, with the substrate's own lines held where they are on the clean face, as spectra are aligned in practice. A measured spectrum counts from the sample's Fermi level, and so lies several eV lower, so it's the distances between the lines here, the substrate's included, that compare with one. A shift is this line less the other, so that a positive one is a higher binding energy. Its initial-state part is the change in the depth of the shell's Kohn–Sham level without a hole, and its final-state part is the rest, which is negative where the hole is better screened. Satellites, multiplets and vibrations are left out.", "method": "Plane-wave PAW DFT in VASP 6.6.1, in r²SCAN, HSE06 and PBEsol, all on that one structure, with a cutoff of 450 eV, real-space projectors, Gaussian smearing of 0.05 eV, the Γ point, and the Coulomb kernel cut off across the vacuum. The PAW files are F, Hf_sv_GW, O, S_GW and H. Each energy is the difference of two self-consistent total energies, with and without the hole (ΔSCF). The hole is spherical and has no spin, and the rest of the core is frozen. The runs have no spin. The electron leaves the slab. Our own classical correction turns the thin slab, with a hole in every cell, into a thick solid with one hole. It treats the hole as a charge in a layered dielectric (after Komsa and Pasquarello, Phys. Rev. Lett. 110, 095505, 2013), whose permittivity is the slab's own answer to a field in r²SCAN. With a hole the bands' fillings are held, with few or no empty bands, so VASP's warnings of too few bands and of their order are expected. The energy is minimised until a step gains under 3 meV, or for at most 16 steps (twice, if those still gain over 30), in PBEsol from the ground state's orbitals, and then in each other functional from the last one's. That aims at the state which grows out of the ground state, though where the hole pulls an empty level down, electrons can drift into it. Charges are Bader's, from critic2, and count the hole's own. They're only a rough guide to a shift, since a hole makes its atom's basin swell, and the border between two atoms of one element moves easily. So a species' gain of Bader electrons overstates what the hole draws from the slab, most of all where its atom is bonded to the surface. A bond here is a distance within about 0.4 Å of the sum of two covalent radii.", "scale": "The calculation gives only differences, so each functional is made to match one measured line of each element, which no shift depends on: S 2p3/2 at 170.2 eV in H2S gas (as given by Jolly, 1980); Hf 4f7/2 at 14.2 eV from the Fermi level in hafnium (as given by the X-Ray Data Booklet), with HSE06 made to match r²SCAN on HfCl4 gas instead; F 1s at 694.31 eV in HF gas (as given by Beach, 1985); O 1s at 539.9 eV in H2O gas (as given by Ozaki et al., 2016). ", "known_errors": "Our lab check was on OH, water and small molecules on oxides, half of them on TiO₂. r²SCAN missed 14 measured shifts between two lines of one element in one sample by 0.30 eV on average, or 11% of their mean size (HSE06 by 0.31 eV and PBEsol by 0.29 eV), and by 1.1 at most, and had the right sign in 14 of the 14 of 0.2 eV or more. It missed 4 distances between lines of unlike elements by 0.34 eV on average, or 0.16% (HSE06 by 0.26 eV and PBEsol by 0.53 eV), and by 0.5 at most. That met our own marks. It had no case like this one, with such a species on this sort of substrate, so these values' errors may be larger. A transition metal's own line in a compound is less sure: r²SCAN missed 6 measured shifts of Ti, Cr, Fe and Co between gases by 0.45 eV on average, or 18% (HSE06 by 0.30 eV). The scale of Hf is set in a metallic crystal, and carries over to other materials less well. On such scales r²SCAN's binding energies of gases were off from measurements by -0.1 to +0.1 eV for Sn, -1.2 to -0.3 eV for Ti, -1.1 to -0.3 eV for Cr, +0.3 to +0.4 eV for Fe and +0.2 to +0.9 eV for Co (at most 0.3%), and no other element was tested. A distance between such a line and another element's has that error too, and shifts between like compounds should be surer. On the molecules by which we chose the PAW files, r²SCAN's shifts differed on average from those of all-electron PySCF, whose whole core relaxes, by 0.29 eV for S (6%; 6 molecules; 0.05 eV in the final-state part alone), 0.04 eV for Hf (2%; 3 molecules; 0.25 eV in the final-state part alone), 0.03 eV for F (3%; 8 molecules; 0.01 eV in the final-state part alone) and 0.03 eV for O (2%; 8 molecules; 0.05 eV in the final-state part alone). In tests on a few insulators and semiconductors, a line moved by 0.03 eV on average and 0.16 at most with the holes twice as far apart, at the same coverage (21 holes, in PBEsol); by 0.03 eV on average and 0.10 at most with a thicker slab (9 holes, in PBEsol); by 0.01 eV on average and 0.08 at most with a finer k-mesh (15 holes, in PBEsol); by 0.03 eV on average and 0.13 at most with a cutoff of 600 eV and exact projectors (9 holes, in r²SCAN). Between our thin slabs of one compound, the distance of the substrate's own lines from each other varies by up to about 0.4 eV (0.7 in SrTiO₃). No shift of a surface species from a free molecule was checked against measurements, and such a one also has the error of the face's vacuum level. The lines are for this coverage, and include the field of the species in the other cells. In three PBEsol tests outside metals, a quarter of the coverage moved a line by 0.14 to 0.37 eV, or 14 to 27% of the species' change to the vacuum level. A line also depends on its structure: bonds 0.02 Å shorter moved one molecule's Hf 4f by 0.22 eV.", "substrate": {"about": "Its own lines are of a hole on one atom near the clean slab's middle, which is only 5 Å under its outermost atoms, moved by their initial-state shifts to the mean of that element's atoms there.", "binding_energy_eV": {"Hf 4f7/2": {"r²SCAN": 23.8, "HSE06": 23.9, "PBEsol": 23.3}, "O 1s": {"r²SCAN": 537.84, "HSE06": 537.95, "PBEsol": 537.83}}, "standard_deviation_of_those_atoms'_levels_in_r²SCAN_eV": {"Hf": 0.08, "O": 0.21}, "electronic_permittivity_in_the_slab's_middle_in_r²SCAN": 4.4, "change_of_the_vacuum_level_from_the_clean_face's_in_r²SCAN_eV": -0.3}, "lines": [{"line": "S 2p3/2", "atom": "S1", "which_is": "S in H2S, bonded to 2 H, and to Hf of the surface", "atoms_like_it_with_itself": 1, "bond_lengths_ang": {"H": [1.34, 1.35], "surface Hf": [2.94]}, "height_over_the_clean_face's_outermost_heavy_atom_ang": 0.7, "binding_energy_eV": {"r²SCAN": 170.5, "HSE06": 170.56, "PBEsol": 170.41}, "shifts": [{"from": "free H2S's S bonded to 2 H", "eV": {"r²SCAN": 0.3, "HSE06": 0.36, "PBEsol": 0.21}, "initial-state_part_in_r²SCAN_eV": 1.94, "final-state_part_in_r²SCAN_eV": -1.64}], "in_r²SCAN": {"bader_charge_without_and_with_the_hole_e": [0.0, -0.05], "species'_gain_of_bader_electrons_with_the_hole": 0.18, "correction_for_the_hole's_images_already_included_eV": 2.65}}, {"line": "Hf 4f7/2", "atom": "Hf2", "which_is": "surface Hf bonded to 3 O and 4 F, and to S of the species", "atoms_like_it_with_itself": 1, "bond_lengths_ang": {"O": [1.95, 2.04, 2.27], "F": [2.04, 2.06, 2.13, 2.37], "species S": [2.94]}, "height_over_the_clean_face's_outermost_heavy_atom_ang": -2.1, "binding_energy_eV": {"r²SCAN": 24.75, "HSE06": 24.87, "PBEsol": 24.21}, "shifts": [{"from": "the substrate's own line", "eV": {"r²SCAN": 0.95, "HSE06": 0.98, "PBEsol": 0.91}, "initial-state_part_in_r²SCAN_eV": 0.79, "final-state_part_in_r²SCAN_eV": 0.16}], "in_r²SCAN": {"bader_charge_without_and_with_the_hole_e": [2.69, 2.82], "correction_for_the_hole's_images_already_included_eV": 2.3}}, {"line": "F 1s", "atom": "F3", "which_is": "surface F bonded to Hf", "atoms_like_it_with_itself": 1, "bond_lengths_ang": {"Hf": [1.91]}, "height_over_the_clean_face's_outermost_heavy_atom_ang": -0.5, "binding_energy_eV": {"r²SCAN": 691.15, "HSE06": 691.15, "PBEsol": 691.07}, "in_r²SCAN": {"bader_charge_without_and_with_the_hole_e": [-0.68, 0.04], "correction_for_the_hole's_images_already_included_eV": 2.39}}, {"line": "Hf 4f7/2", "atom": "Hf4", "which_is": "surface Hf bonded to 4 F and 4 O", "atoms_like_it_with_itself": 1, "bond_lengths_ang": {"F": [1.9, 2.07, 2.2, 2.22], "O": [2.1, 2.14, 2.26, 2.4]}, "height_over_the_clean_face's_outermost_heavy_atom_ang": -2.2, "binding_energy_eV": {"r²SCAN": 24.81, "HSE06": 24.93, "PBEsol": 24.25}, "shifts": [{"from": "the substrate's own line", "eV": {"r²SCAN": 1.0, "HSE06": 1.03, "PBEsol": 0.95}, "initial-state_part_in_r²SCAN_eV": 0.67, "final-state_part_in_r²SCAN_eV": 0.33}], "in_r²SCAN": {"bader_charge_without_and_with_the_hole_e": [2.73, 2.92], "correction_for_the_hole's_images_already_included_eV": 2.27}}], "agreement_of_the_functionals": {"shifts_whose_sign_they_agree_on": 3, "shifts_whose_sign_they_disagree_on": 0, "their_mean_span": "0.10 eV, or 13% of the shifts' mean size"}, "clean_face's_top_atoms'_binding_energies_in_r²SCAN_eV": ["F bonded to Hf, 0.0 Å deep: 690.96", "Hf bonded to 5 F and 3 O, 1.8 Å deep: 24.59", "F bonded to 2 Hf, 0.9 Å deep: 692.22", "F bonded to 3 Hf, 1.4 Å deep: 693.89", "Hf bonded to 5 F and 4 O, 2.1 Å deep: 25.17", "Hf bonded to 3 O and 4 F, 2.2 Å deep: 24.73", "Hf bonded to 3 F and 4 O, 2.7 Å deep: 24.60"], "structure": {"about": "In Å, with z along the outward normal. The atoms with lines are numbered, and the rest of the species and the slab's nearest atoms follow.", "cell_ang": [[11.87, 0.0, 0.0], [-4.945, 11.033, 0.0], [0.0, 0.0, 22.0]], "atoms": ["S1 0.00 0.00 0.00", "Hf2 0.69 -0.20 -2.85", "F3 -4.09 3.33 -1.22", "Hf4 -1.78 2.12 -2.94", "H 0.47 -1.23 0.27", "H -1.29 -0.37 0.09", "F -2.19 1.23 -1.31", "Hf -5.03 3.50 -2.87", "O 0.26 1.69 -2.68", "O 0.62 -0.64 -4.84", "F 2.20 -0.68 -1.56", "F -0.50 -1.79 -2.30", "F -1.05 3.55 -1.64", "F 2.61 0.28 -3.61", "O -1.42 0.12 -3.63", "F -2.99 3.90 -3.39", "F -3.92 1.52 -3.11", "O -2.16 2.10 -5.17", "F -4.27 7.72 -0.71", "F 1.75 -2.30 -3.21", "O -0.53 3.90 -3.94", "F -6.23 1.99 -2.16", "O -5.44 5.40 -2.58", "F -3.42 -1.30 -1.84", "F -2.79 6.08 -1.84", "F -4.87 0.33 -0.68", "Hf 1.06 3.53 -2.49", "Hf 3.78 -1.57 -2.81", "F 2.78 2.31 -1.85", "Hf -2.32 -1.74 -3.46"]}, "run_times": ["the ground state of a slab in VASP, in PBEsol and then r²SCAN and then HSE06, with its answer to a field (135 atoms): 3,130 s on 16 vCPUs (Intel Xeon).", "a core hole of a slab in VASP, in PBEsol and then r²SCAN and then HSE06, 4 runs (135 atoms): 2,614 to 3,524 s each on 16 vCPUs (AMD EPYC, Intel Xeon)."]}